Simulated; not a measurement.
{"formula": "MnAl2(PO4)2(OH)2·8H2O", "space_group": "P-1", "property": "magnetic ordering temperature, exchange couplings and magnons", "method": {"name": "r²SCAN+U (U = 1.7 eV on Mn) fit to collinear orders' energies, with a classical Monte Carlo", "program": "The DFT code and UppASD 6.0.2", "known_error": "On oxides and fluorides with a U it was mostly too low, and came within a quarter of the measured ordering temperature for 7 of 9 in our first test but only 1 of 11 in a second, where it gave 0.1 to 2 times the measured one, and it was far too high for a ferromagnetic iodide."}, "notes": ["These values belong to the calculated collinear order, which may well not be the real one, and another order would have others.", "The couplings are from the energies of collinear orders, with the relaxed crystal held. 14 runs were made, in cells of up to 82 atoms. The k-meshes have 16 to 20 points.", "The model leaves out anisotropy, which can hold a collinear order against a small gain.", "The Curie–Weiss temperature is much rougher than an ordering temperature, and can have the wrong sign where couplings compete.", "A coupling's neighbours are the number of such pairs that an atom of its first site has, on average.", "With the same couplings, quantum spins S would have mean-field and Curie–Weiss temperatures (S + 1)/S times as large as these classical ones.", "With a U the couplings and magnons may still be too strong. Classical spins order too low, which can hide that in the temperature.", "The remaining notes are on the crystal's structure and ground state.", "In our tests on oxides of divalent Mn or Ni, the gap in r²SCAN with a U was mostly too narrow, by up to 1.8 eV.", "r²SCAN+U can choose the wrong magnetic order, or give one to a crystal that really has none."], "caution": "Some of these results are doubtful; see the notes after them.", "values": {"curie_temperature_K": null, "mean_field_temperature_K": null, "curie_weiss_temperature_K": -0.042, "model_keeps_the_order": false, "magnon_bandwidth_meV": null, "mean_spins_with_what_they_induce_μB": {"Mn": 5.0}, "chief_couplings": [{"pair": "Mn–Mn", "distance_Å": 5.23, "neighbours": 2, "J_meV": 0.04}, {"pair": "Mn–Mn", "distance_Å": 6.93, "neighbours": 2, "J_meV": -0.01}, {"pair": "Mn–Mn", "distance_Å": 7.08, "neighbours": 2, "J_meV": -0.04}, {"pair": "Mn–Mn", "distance_Å": 10.33, "neighbours": 2, "J_meV": 0.0}]}, "structure": {"cell": {"a": 5.234, "b": 6.934, "c": 10.328, "alpha": 96.74, "beta": 101.66, "gamma": 110.38}, "sites": [["Mn", "1a", 0, 0, 0], ["Al", "1f", 0.5, 0, 0.5], ["Al", "1h", 0.5, 0.5, 0.5], ["H", "2i", 0.0855, 0.6537, 0.813], ["H", "2i", 0.09, 0.5769, 0.264], ["H", "2i", 0.1682, 0.6726, 0.5116], ["H", "2i", 0.1941, 0.4059, 0.9505], ["H", "2i", 0.3158, 0.4951, 0.72], ["H", "2i", 0.3055, 0.9306, 0.2064], ["H", "2i", 0.3247, 0.4239, 0.1029], ["H", "2i", 0.3901, 0.3022, 0.6712], ["H", "2i", 0.463, 0.0153, 0.8713], ["P", "2i", 0.0123, 0.9222, 0.6636], ["O", "2i", 0.0848, 0.51, 0.8026], ["O", "2i", 0.0937, 0.905, 0.8123], ["O", "2i", 0.129, 0.2988, 0.4274], ["O", "2i", 0.1872, 0.9579, 0.352], ["O", "2i", 0.2609, 0.331, 0.0155], ["O", "2i", 0.2856, 0.0439, 0.6244], ["O", "2i", 0.3317, 0.9225, 0.1147], ["O", "2i", 0.3559, 0.7095, 0.497], ["O", "2i", 0.4574, 0.4582, 0.682]], "relaxed_in": "r²SCAN+U (U = 1.7 eV on Mn)", "starting_structure": "a calculated one from the Materials Project"}, "ground_state": {"method": "r²SCAN+U", "program": "dft", "energy_above_hull_meV_per_atom": 1, "magnetic_order": "ferromagnetic", "kind_of_order_is_decided_in_this_method": false}, "notes_on_the_results": {"notes": ["They are fitted to E = −Σ J e·e over pairs of unit vectors, so a positive J favours parallel spins. There are 4 couplings, out to 10.3 Å, which take in those of longer bonds. The fit misses the energies by 0.00 meV per spin, where those energies span 0.18 meV per spin. One of the orders lies 0.10 meV per spin below the calculated order.", "All of one atom's couplings add up to: Mn −0.01 meV.", "Cooled in UppASD, the model ends in another collinear order, 0.10 meV per spin below this order. In that state the Mn–Mn pairs at 6.93 Å that are parallel in this order have a mean cosine of −1.00, and the Mn–Mn pairs at 7.08 Å that are parallel in this order have a mean cosine of −1.00.", "In a classical Monte Carlo (UppASD) the cooled state orders at 0.37 K, against 0.74 K in mean field. Since that state isn't the collinear order that was calculated, neither of its temperatures is given as a value. In one direction its order has next to no stiffness, since its layers or chains are hardly coupled or since couplings cancel, and a lone layer or chain of such spins never quite orders. So the Monte Carlo's figure is only an estimate: the temperature at which the order spreads across the finite sample that was simulated, or across one of its layers. Whether and where the real crystal orders would depend on its anisotropy and on quantum fluctuations, which are left out.", "The remaining notes are on the crystal's structure and ground state.", "The magnetic order is undecided, since the lowest states are too close to rank with confidence.", "The gap depends on the order: in r²SCAN+U and on the same k-points, another state, with opposed spins and no net moment, has a gap that is 0.07 eV wider."]}, "run_times": {"this_property": ["r²SCAN+U single point, 14 runs (82 atoms, spin-polarised): from 14 s (16 k-points) to 25 s (20 k-points) on 16 vCPUs (AMD EPYC), summing to 4.5 min.", "UppASD, classical Heisenberg Monte Carlo temperature scan with the model's ground state (1 spin and 4 couplings per cell, supercells of some thousands of spins): 24 s on 16 vCPUs (Intel Xeon).", "Together these used 78 vCPU-minutes."]}}